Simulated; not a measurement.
{"material": "amorphous SiO₂/largely crystalline HfO₂ with an oxide layer of 50% Nd and 50% Sc", "family": "dipole layers between amorphous silica and largely crystalline hafnia", "design": {"dopant": "Sc", "codopant": "Nd", "share": 50}, "added_cations_1e14_per_cm2": {"Nd": 3.63, "Sc": 3.63}, "method": "Learned potentials made this structure. NEP89 quenched the two films, and PET-MAD relaxed them, and then, with every mass set to 25 u, melted the middle of the stack at 5000 K, held it at 3200 K for 4.5 ps, cooled it to 1400 K in 9 ps and then to 100 K, and relaxed it. r²SCAN in our DFT code at 500 eV (PAW, Γ point, dipole correction) then relaxed it for up to 12 steps, towards 0.12 eV/Å. Atoms tagged 0 stayed where the potentials put them, and those tagged 2 moved as one body. The undoped stacks' and crystalline oxides' values were calculated beforehand in our DFT code, with the same PAW files. A threshold shift is the vacuum step of a blank, which is the same stack with a layer of HfO₂, less this stack's. The learned potential is poor for open 4f shells, so it melted La in place of Nd, and only the DFT relaxation tells the two apart. There Nd is trivalent, with its 4f electrons held in the core, so their levels are left out of the gap.", "check_against_measurements": {"summary": "This method missed its check against measured shifts twice. At first, against the stack with no layer, only three of La, Al, Y, Mg and Sc had the right sign, where four were asked. The blank was brought in after that, and Ti, Ta, Sr and three lanthanides were tried, the last with Y standing in for them in the melt. Differences between layers were then 0.32 V off (root mean square), where 0.25 was allowed and predicting no change gives 0.44. Against the blank, ten of the 11 shifts were too negative, and two of the three measured as positive weren't reproduced. The most negative shift was about twice the largest reported for it, and for the four new elements with negative measured shifts, differences were no better than predicting none. So the check supports a large change's direction, and not its size. Most measured doses are unknown, and two values are inferred from abstracts. The other elements, and the gap, thickness and energy, are unchecked.", "properties": {"threshold shift": {"bar": "missed, with differences between layers 0.32 V off, where 0.25 was allowed and predicting no change gives 0.44, and two of three measured positive shifts not reproduced", "least_change_taken_as_resolved": "0.75 V"}}}, "limits": "There is no silicon channel, gate metal or fixed charge, and the layer was put at the interface by hand. The potentials have no explicit long-range electrostatics. PET-MAD's energies favour large dipoles more than r²SCAN's do, so it probably exaggerates differences between layers. The slab's free faces can set its gap. The melt's height is fixed by an assumed volume for each oxide, which the added thickness mostly repeats.", "caution": "Some of these results are doubtful; see the notes after them.", "zero_of_the_shifts": "The blank only adds HfO₂ to HfO₂, which should shift nothing, yet its vacuum step lies 0.26 ± 0.05 V from that of the stack with no layer, for an unknown cause. So the zero of these shifts is unsure by about that much, and those from the blank were mostly more negative than the measured ones.", "cells": 128, "threshold_shift_V": {"mean": -0.433, "standard_error": 0.063}, "added_thickness_angstrom": {"mean": 2.394, "standard_error": 0.022}, "slab_gap_r2SCAN_plus_HSE06_opening_eV": {"mean": 4.956, "standard_error": 0.048}, "energy_per_cation_from_crystalline_oxide_eV": {"mean": -0.12, "standard_error": 0.034}, "single_cells_shifts_V": [-0.79, -1.42, -0.17, -2.21, -0.95, 0.53, 0.12, 0.12, -0.24, -0.16, 0.85, -1.06, -2.91, -1.04, -0.03, -0.18, -0.76, 0.95, 0.05, -0.86, -1.43, 0.13, -0.74, 0.07, 0.51, 0.41, 0.04, -0.91, -0.18, -0.09, -0.32, -0.91, -0.72, -1.53, -0.99, -1.47, -0.77, -0.31, -0.13, -1.91, -0.21, -0.03, -0.4, -0.69, -0.55, 0.04, 0.05, -0.86, 0.41, -0.4, 0.25, 0.4, -1.27, 0.99, -0.39, -0.2, -0.25, -0.91, -0.72, -0.91, -1.44, -0.84, -0.17, -0.71, -1.35, -0.61, -1.03, -1.14, -0.53, 0.36, -0.29, 1.24, 0.13, -0.24, -0.31, -0.92, -0.37, -1.36, -0.8, -1.61, -0.24, -0.41, -0.76, -0.4, -0.69, -0.73, -1.41, 0.5, -0.1, -1.26, -0.57, -1.18, 0.72, -1.32, -1.03, -0.77, -0.27, -0.08, -0.63, -0.82, -0.59, -0.04, -0.28, -0.75, 0.63, -0.51, -0.83, 0.88, -0.58, 0.68, 0.25, -0.55, -0.56, -0.4, -0.45, -0.27, 0.69, -0.22, -2.35, 0.26, -0.58, 1.0, 0.79, -0.15, 0.2, -1.07, -0.04, -0.15], "report": "Means over 128 cells, each ± its standard error. Learned potentials melted, quenched and relaxed them, and r²SCAN relaxed their middles further.\nThreshold shift from the blank: −0.43 ± 0.06 V. Single cells scatter by 0.71 V, with quartiles of −0.85, −0.40 and −0.03 V.\nThat is a dipole of −0.16 ± 0.02 D for each added cation, counted positive where the hafnia's side is positive.\nFrom the stack with no layer, the shift would be −0.17 ± 0.07 V. The check against measurements didn't settle which zero is better.\nFormal ionic charges on the same atoms, with no electronic screening, would give −0.92 ± 0.30 V from the blank.\nIn 4 of the cells, HSE06 at fixed atoms moves the shift by −0.04 ± 0.02 V. That isn't included.\nNo measured shift was compared for Nd.\nMeasured with Sc alone, in other stacks: −0.05 V for a whole film of its oxide, with fixed charge taken out (Adachi et al., ECS Transactions 11(4), 157, 2007).\nNd: effective coordination number 5.4, with Nd–O bonds of 2.39 Å. Of its oxygens, 49% also bind Si and 52% Hf. Its depths have a standard deviation of 1.8 Å.\nSc: effective coordination number 4.8, with Sc–O bonds of 2.07 Å. Of its oxygens, 42% also bind Si and 57% Hf. Its depths have a standard deviation of 2.0 Å.\nAgainst the stack with no layer, Si–O–Si bridges change by −2.6 ± 0.2 a cell, and oxygens on just one Si by +5.3 ± 0.4. Against the blank, whose HfO₂ itself opens about two bridges, they change by −0.5 ± 0.2 and +1.2 ± 0.4.\nThickness added to the stack with no layer: +2.39 ± 0.02 Å. The melt was held 2.54 Å taller, by an assumed 35.0 Å³ for each added cation with its oxygen, so this thickness mostly repeats an input.\nGap of the whole slab: 4.96 ± 0.05 eV, against 5.09 in the blank. It is r²SCAN's mean of 3.95 eV, plus the 1.01 eV that HSE06 adds in 4 of the cells.\nIn r²SCAN the highest filled state lies 95% on O, with 29% in the two unmelted outer layers. In r²SCAN the lowest empty state lies 43% on O, 33% on Hf, 14% on Sc, 5% on Nd, with 46% in the two unmelted outer layers. A state's shares are as our DFT code divides it among the atoms, and another division would give other shares.\nEnergy to take in a cation from Nd₂O₃ (space group 206, relaxed in r²SCAN in VASP) and Sc₂O₃ (space group 206, relaxed in r²SCAN in VASP): −0.12 ± 0.03 eV. It includes what the fast quench leaves in the glass.\nThe learned potential is poor for open 4f shells, so it melted La in place of Nd, and only the DFT relaxation tells the two apart. There Nd is trivalent, with its 4f electrons held in the core, so their levels are left out of the gap.\nr²SCAN's root mean square force on the melted atoms was 0.24 eV/Å before it relaxed them. The largest force left in a cell has a median of 0.10 eV/Å, and is at most 2.06.", "notes_on_the_results": {"known_limit": "Where our DFT code holds a lanthanide's 4f shell in the core, it uses pslibrary's PAW files with an added f projector. That projector was set by agreement with VASP, so a repeat in VASP isn't wholly independent. "}, "run_times": ["melt and quench of 2 cells with the learned potential PET-MAD, 64 runs (164 atoms): 2,202 to 6,378 s each on 4 vCPUs (AMD EPYC, Intel Xeon).", "r²SCAN relaxation in our DFT code, 128 runs (164 atoms): 132 to 704 s each on 16 vCPUs (AMD EPYC, Intel Xeon).", "HSE06 single point in our DFT code, 4 runs (164 atoms): 435 to 778 s each on 16 vCPUs (AMD EPYC)."]}